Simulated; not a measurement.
{"formula": "LaCuAsP", "space_group": "Imm2", "property": "orbital make-up of the electronic states", "method": {"name": "r²SCAN, with Löwdin's projections of the states", "program": "our DFT code", "known_error": "In our tests on 61 crystals, our DFT code and VASP agreed within 0.05 eV on a centre and 1 point on a share nine times in ten, but another choice of orbitals often changes a share by 10 to 60% of itself, and typically moves a centre by 0.1 eV, or by 0.3 for an early metal's d and 0.7 for a metal's p."}, "notes": ["Our DFT code projects the states on free atoms' orbitals, made orthogonal by Löwdin's method, and our own script averages over energy, so counts and shares are approximate.", "A shell's centre is the mean energy of the middle 80% of its filled states, over all its element's atoms, and its marks are the means around their 10% and 90% points. Its count includes its share of the bonds, so a formally empty shell has one too.", "Energies are from the Fermi level, and states are counted down to −12 eV, or −17 for La 5d, As 4s, As 4p and P 3p. A shell may have gaps between its marks, so its centre is a mean and needn't be a level. Weight in a distant band can pull a mark far out, and the centre too.", "Densities of states are of both spins, and are converged to about 5%, except beside narrow peaks and in dips. Those at the Fermi level are averaged over about 0.1 eV, so beside a steep edge they take in its tail.", "The rest of the states lies in shells that aren't named, such as most elements' outer s, or in no orbital, as between the atoms. Most metals' empty p shells aren't projected on, so their neighbours' counts and shares take in part of that weight.", "The d shell of La is wide enough to take in part of the neighbours' states, so its weight in the filled states and at the Fermi level can be too high.", "The f shell of La is empty in the free atom, so its count is mixed in from other states, and its weight in the filled states and at the Fermi level depends much on the projection."], "values": {"filled_shells": {"La 5d": {"electrons_per_atom": 2.1, "centre_eV": null, "lower_mark_eV": null, "upper_mark_eV": -0.8}, "La 4f": {"electrons_per_atom": 0.2, "centre_eV": -1.93, "lower_mark_eV": -5.5, "upper_mark_eV": -0.3}, "Cu 3d": {"electrons_per_atom": 9.6, "centre_eV": -3.8, "lower_mark_eV": -4.8, "upper_mark_eV": -2.5}, "As 4s": {"electrons_per_atom": 1.6, "centre_eV": -11.27, "lower_mark_eV": -12.7, "upper_mark_eV": -6.4}, "As 4p": {"electrons_per_atom": 3.7, "centre_eV": -3.41, "lower_mark_eV": -6.3, "upper_mark_eV": -1.0}, "P 3p": {"electrons_per_atom": 3.7, "centre_eV": -3.57, "lower_mark_eV": -6.2, "upper_mark_eV": -1.2}}, "states_at_the_fermi_level_per_eV_per_atom": 0.2, "mean_states_per_eV_per_atom_in_ranges_from_the_fermi_level": {"−1.5 to 0 eV": 0.36, "−0.3 to 0 eV": 0.21, "0 to 0.3 eV": 0.16, "0 to 1.5 eV": 0.38}, "shares_at_the_fermi_level_percent": {"La 5d": 32, "As 4p": 24, "P 3p": 18, "Cu 3d": 9, "La 4f": 8, "As 4s": 1, "the rest": 9}, "states_at_the_fermi_level_per_eV_per_atom_of_its_element": {"La 5d": 0.26, "La 4f": 0.066, "Cu 3d": 0.071, "As 4s": 0.009, "As 4p": 0.19, "P 3p": 0.15}}, "structure": {"cell": {"a": 4.07, "b": 4.213, "c": 9.532}, "sites": [["La", "2a", 0, 0, 0], ["Cu", "2b", 0, 0.5, 0.2403], ["As", "2a", 0, 0, 0.3711], ["P", "2a", 0, 0, 0.6189]], "relaxed_in": "r²SCAN", "starting_structure": "a calculated one from the Alexandria database"}, "ground_state": {"method": "r²SCAN", "program": "our DFT code", "energy_above_hull_meV_per_atom": 62, "magnetic_order": "none"}, "notes_on_the_results": {"notes": ["Part of La 5d lies far down, among the s bands, which pull its lower mark down to −10.1 eV, and can pull its centre too, which comes out at −3.43 eV, so neither is given as a value.", "Within 1.5 eV of the Fermi level the density of states, per eV and atom and averaged over about 0.1 eV, is highest (0.61) at +0.55 eV. Within 1.5 eV of the Fermi level it is lowest (0.16) at +0.20 eV."]}, "run_times": {"this_property": ["Our DFT code, r²SCAN single point with density of states (4 atoms, 10×10×10 k-mesh, 18×18×18 k-mesh for the density of states): 25 s on 16 vCPUs (Intel Xeon)."]}}